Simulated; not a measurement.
{"formula": "Sc3TiAl8", "space_group": "R3m", "property": "magnetic moments under pressure", "method": {"name": "r²SCAN, from cells of slightly less and more volume with the shape and atoms relaxed, at 0 K", "program": "dft", "known_error": "In our tests of r²SCAN on three strongly magnetic metals, the net moment's fall with pressure was within 12% of the measured one in two of them, but three times too small in YFe₂, and in 29 crystals whose d ln m/d ln V was 1 or more, another meta-GGA found no magnetic order in half, and typically differed by a factor of two in the rest."}, "caution": "The crystal's structure or ground state is in some doubt; see the notes after the results.", "structure": {"cell": {"a": 5.287, "c": 25.936}, "sites": [["Sc", "3a", 0, 0, 0], ["Sc", "3a", 0, 0, 0.1259], ["Sc", "3a", 0, 0, 0.5025], ["Ti", "3a", 0, 0, 0.6259], ["Al", "3a", 0, 0, 0.3134], ["Al", "3a", 0, 0, 0.8135], ["Al", "9b", 0.1664, 0.8336, 0.898], ["Al", "9b", 0.1672, 0.8328, 0.3956]], "relaxed_in": "r²SCAN", "starting_structure": "a calculated one from the Alexandria database"}, "values": {"log_moment_slope_with_log_volume": 17.5, "hydrostatic_bulk_modulus_GPa": 98.3}, "ground_state": {"method": "r²SCAN", "program": "dft", "energy_above_hull_meV_per_atom": 30, "magnetic_order": "ferromagnetic", "kind_of_order_is_decided_in_this_method": false}, "notes_on_the_results": {"notes": ["With 2% less and more volume (steps of 0.02 in ln V), and the shape and atoms relaxed, in the same magnetic order, the pressure changes by +2.04 and −1.89 GPa, which is a bulk modulus of 98.3 GPa. Each 1% of volume changes a by 0.33% and c by 0.34%.", "The integral of the spin density's size, which is 0.07 μB per atom, changes by −42.13% when squeezed and by +27.80% when stretched, so d ln m/d ln V is 17.48. The net moment changes by −0.119 and +0.075 μB per formula unit.", "The remaining notes are on the crystal's structure and ground state.", "The magnetic order is undecided, since the lowest states are too close to rank with confidence. DFT often gives a metal weak moments that the real one lacks, so this one's may not be real."]}, "run_times": {"this_property": ["r²SCAN relaxation in a fixed cell, 6 runs (12 atoms, 500 k-points, spin-polarised): from 30 s (2 steps) to 73 s (4 steps) on 16 vCPUs, summing to 4.0 min."]}}